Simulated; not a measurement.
{"conductor": "NiSi (MnP type)", "space_group": "Pnma", "boundary": "(110) twin boundary", "disorientation_deg": 67, "guest": "Cl in place of Ni", "series": ["The resistance that guests add to the (110) twin boundary of NiSi (MnP type)", "The resistance that Cl adds to conductors' grain boundaries"], "method": "Landauer transmission at zero bias between two semi-infinite perfect crystals, from plane-wave PAW DFT in our DFT code, in r²SCAN, PBEsol and LAK (the meta-GGA of Lebeda, Aschebrock and Kümmel), all on one structure. The junction's potential comes from a slab of 138 atoms, with about 15 Å or more of each crystal, k-points that span 38 Å or more, a Gaussian smearing of 0.1 eV and no search for lower electronic states. The program then solved that slab again with Fermi–Dirac occupations at 300 K, on k-points that it chose for an error of 1% in the resistance (360 inequivalent ones in r²SCAN, where the table of runs counts the first run's). Each crystal's potential comes from a bulk run of its own. The plane waves fade out smoothly around 480 eV in r²SCAN, 390 eV in PBEsol and 570 eV in LAK. The conductance per area, G, is averaged over the electrons' energies at 300 K, with the atoms at rest, and is summed over 866 inequivalent k-points in r²SCAN, which the program refined. With G₁ and G₂ the perfect crystals' ballistic conductances, the specific resistance is 1/G − (1/G₁ + 1/G₂)/2, a formula that takes the arriving electrons' directions to be randomised. 1 fΩ m² is 10⁻¹⁵ Ω m². Those sizes and methods are of the cell with 2.94 guests per nm². The clean boundary has the same cutoffs, in its own repeat.", "structure_found_by": "The clean boundary is flat, ordered and at 0 K. 999 trials on interatomic potentials, ranked by the learned potential PET-MAD, proposed its forms, at the crystal's own composition. r²SCAN relaxed the best in a periodic bicrystal, whose boundaries are about 13 Å apart, and this is the lowest that ended soundly, or the simplest that ties with it. It was then set between two perfect crystals at r²SCAN's lattice, which were held at the offset of that bicrystal's grains, and r²SCAN relaxed the 18 Å between them again, in a slab with about 7 Å or more of each. At 1.47 guests per nm², a learned potential proposed the guest's sites, r²SCAN relaxed 5 of them, and the lowest sound one was taken. Each denser cell starts from that site in a smaller repeat, with no new search, so it needn't be the lowest form at its coverage, and whether it would form wasn't calculated. Every cell was relaxed as a bicrystal with guests at one of its two boundaries, whose grains could part and slide, and then between perfect crystals as the clean one was. The guests are an ordered array, and not a random one. The dilute guest had no moment over 0.1 μB, so no cell has spin.", "tests": "On 15 ordered grain boundaries in 11 conductors, 25 Å of each crystal in the slab changed the resistance by at most 0.5%. Relaxing a region about 10 Å thicker around each of those boundaries changed its resistance by at most 2%. As a second code, SIESTA with TBtrans repeated 200 of our smaller ordered boundaries in PBEsol, on the same structures and by the same formula. Of those, 95 had a guest, and 183 were drawn at random. It gave no result on 2 more. Our DFT code's whole resistance differed from SIESTA's by a median 1.3%, and by at most 20%. In seven null tests, in which the guest was the host's own atom in a shaken supercell, the resistance came within 1.5% of the clean boundary's, and our margin for a real change is twice that. Without the refined run, what the guests add in the main method moved by a median 0.2% of the clean boundary's resistance, and by at most 3%, in 51 cells of 19 cases. A null test at copper's coherent twin was then 3.6% off, so without that run the margin is 7% at a boundary that reflects under a tenth.", "lab_check": "We found no usable measurement of what a known amount of an impurity adds to a boundary's resistance. On elemental metals' clean boundaries this method missed its lab check, as in earlier studies, since real polycrystals resisted up to several times as much.", "the_dilute_site": {"about": "In r²SCAN, PBEsol and RPBE, on r²SCAN's structures, scaled to each method's lattice, at a fixed length and at 0 K. A negative energy favours the boundary over the guest's lowest such site in the bulk. In 20 tests, twice the area moved such an energy by about 0.04 eV on average (3 to 6% of the mean size), and by 0.2 eV at most. The lab check above isn't of these energies.", "sort": "in place of Ni", "distance_from_the_boundary's_plane_A": 1.4}, "by_coverage": [{"guests_per_nm2": 1.47, "guests'_spacing_along_their_rows_and_between_those_A": [8.3, 8.2], "doubts": ["Some of these results are doubtful; see the notes after them."], "results": {"r²SCAN": {"specific_resistance_fOhm_m2": 1.64, "conductance_per_fOhm_m2": 0.3035, "perfect_crystal's_ballistic_conductance_per_fOhm_m2": 0.606, "percent_of_channels_reflected": 49.9, "program's_estimate_of_the_k_sum's_error_in_the_conductance_percent": 0.7}, "PBEsol": {"specific_resistance_fOhm_m2": 1.6, "conductance_per_fOhm_m2": 0.3102, "perfect_crystal's_ballistic_conductance_per_fOhm_m2": 0.618, "percent_of_channels_reflected": 49.8, "program's_estimate_of_the_k_sum's_error_in_the_conductance_percent": 0.7}, "LAK": {"specific_resistance_fOhm_m2": 1.66, "conductance_per_fOhm_m2": 0.3003, "perfect_crystal's_ballistic_conductance_per_fOhm_m2": 0.599, "percent_of_channels_reflected": 49.9, "program's_estimate_of_the_k_sum's_error_in_the_conductance_percent": 0.7}}, "clean_boundary's_specific_resistance_fOhm_m2": {"r²SCAN": 1.17, "PBEsol": 1.15, "LAK": 1.18}, "added_resistance_fOhm_m2": {"r²SCAN": 0.48, "PBEsol": 0.46, "LAK": 0.48}, "added_as_percent_of_the_clean": {"r²SCAN": 41, "PBEsol": 40, "LAK": 40}, "agreement": "All 3 methods with a value have it raise the resistance, by 40% to 41%.", "in_r²SCAN": {"guest's_neighbours_within_1.25_times_its_shortest_bonds_A": {"Si": [2.14, 2.45, 2.73], "Ni": [2.28]}, "widening_over_the_clean_boundary_A": 0.23, "grains'_slide_from_the_start_A": 0.19, "largest_change_in_a_distance_under_3.5_A_from_the_start_A": 0.12, "guest's_Bader_charge_e": -0.86}, "notes_on_the_results": {"doubts": ["In LAK this cell or the clean one lacks the second, refined self-consistent run, so their difference is less sure."]}}, {"guests_per_nm2": 2.94, "guests'_spacing_along_their_rows_and_between_those_A": [5.6, 6.1], "doubts": ["Some of these results are doubtful; see the notes after them."], "results": {"r²SCAN": {"specific_resistance_fOhm_m2": 1.96, "conductance_per_fOhm_m2": 0.2768, "perfect_crystal's_ballistic_conductance_per_fOhm_m2": 0.605, "percent_of_channels_reflected": 54.2, "program's_estimate_of_the_k_sum's_error_in_the_conductance_percent": 0.7}, "PBEsol": {"specific_resistance_fOhm_m2": 1.9, "conductance_per_fOhm_m2": 0.2836, "perfect_crystal's_ballistic_conductance_per_fOhm_m2": 0.616, "percent_of_channels_reflected": 54.0, "program's_estimate_of_the_k_sum's_error_in_the_conductance_percent": 0.7}, "LAK": {"specific_resistance_fOhm_m2": 1.99, "conductance_per_fOhm_m2": 0.2735, "perfect_crystal's_ballistic_conductance_per_fOhm_m2": 0.6, "percent_of_channels_reflected": 54.4, "program's_estimate_of_the_k_sum's_error_in_the_conductance_percent": 0.7}}, "clean_boundary's_specific_resistance_fOhm_m2": {"r²SCAN": 1.17, "PBEsol": 1.15, "LAK": 1.18}, "added_resistance_fOhm_m2": {"r²SCAN": 0.79, "PBEsol": 0.76, "LAK": 0.8}, "added_as_percent_of_the_clean": {"r²SCAN": 68, "PBEsol": 66, "LAK": 68}, "agreement": "All 3 methods with a value have it raise the resistance, by 66% to 68%.", "in_r²SCAN": {"guest's_neighbours_within_1.25_times_its_shortest_bonds_A": {"Si": [2.14, 2.62], "Ni": [2.22]}, "widening_over_the_clean_boundary_A": 0.56, "grains'_slide_from_the_start_A": 0.52, "largest_change_in_a_distance_under_3.5_A_from_the_start_A": 0.56, "guest's_Bader_charge_e": -0.82}, "notes_on_the_results": {"doubts": ["From its start at the searched site the grains slid by 0.5 Å, and neighbours' distances changed by up to 0.6 Å. So the boundary has changed its form, and the added resistance includes that."]}}], "the_boundary": {"about": "In r²SCAN, for the clean boundary in the periodic bicrystal. A bond joins unlike atoms within 2.94 Å. An atom is disturbed if its neighbours lie, as a root mean square, over a tenth of the shortest bond from their places in either grain.", "lattice_constants_A": [5.111, 3.345, 5.569], "energy_J_m2": 0.647, "excess_volume_A3_per_A2": -0.05, "repeat's_area_A2": 34.0, "the_boundary's_plane_is": "a glide plane", "disturbed_atoms_per_nm2": 35.3, "net_bonds_missing_per_nm2": 0.0, "shortest_distances_A": {"bicrystal": {"Ni–Ni": 2.6, "Ni–Si": 2.25, "Si–Si": 2.5}, "bulk": {"Ni–Ni": 2.64, "Ni–Si": 2.26, "Si–Si": 2.65}}}, "structure_at_2.94_guests_per_nm2": {"guest's_place_among_the_atoms_between_counted_from_0": 22, "repeat_in_the_plane_A": [[5.5689, 0.0, 0.0], [0.0, 6.1081, 0.0]], "lower_crystal": {"fills_the_heights_below_A": 3.426, "vectors_A": [[5.5689, 0.0, 0.0], [0.0, 6.1081, 0.0], [0.0, -1.8314, 2.7987]], "atoms_A": [["Ni", 8.018, 5.115, 5.546], ["Ni", 5.233, 6.272, 8.302], ["Ni", 5.914, 8.411, 9.701], ["Ni", 8.698, 7.254, 6.946], ["Si", 4.646, 5.847, 6.025], ["Si", 7.43, 5.54, 7.823], ["Si", 9.286, 7.679, 9.222], ["Si", 6.502, 7.985, 7.425]]}, "atoms_between_A": [["Si", 3.719, 5.237, 3.618], ["Ni", 0.347, 5.969, 4.104], ["Ni", 3.131, 2.976, 4.16], ["Si", 0.939, 3.704, 4.603], ["Si", 1.86, 1.269, 5.044], ["Ni", 5.23, 2.01, 5.509], ["Ni", 2.444, 5.122, 5.527], ["Si", 4.62, 5.868, 6.005], ["Si", 3.712, 3.418, 6.454], ["Ni", 0.348, 4.155, 6.844], ["Ni", 3.124, 1.171, 6.974], ["Si", 0.936, 1.932, 7.44], ["Si", 1.841, 5.541, 7.764], ["Ni", 5.213, 0.212, 8.249], ["Ni", 2.461, 3.304, 8.403], ["Si", 4.671, 4.055, 8.791], ["Si", 3.813, 1.627, 9.333], ["Ni", 3.112, 5.495, 9.622], ["Ni", 0.383, 2.414, 9.797], ["Si", 1.118, 0.327, 9.974], ["Si", 2.157, 3.683, 10.711], ["Ni", 2.554, 1.491, 11.253], ["Cl", 0.128, 5.193, 11.411], ["Si", 4.613, 2.246, 11.79], ["Si", 3.231, 5.883, 12.681], ["Ni", 2.766, 3.527, 12.891], ["Ni", 5.418, 0.362, 13.203], ["Si", 0.638, 2.591, 13.499], ["Si", 1.387, 4.959, 14.067], ["Ni", 2.041, 1.055, 14.358], ["Ni", 4.803, 4.261, 14.445], ["Si", 4.164, 0.406, 15.009], ["Si", 3.272, 2.812, 15.214], ["Ni", 5.518, 2.088, 15.765], ["Ni", 2.704, 5.051, 15.957], ["Si", 0.506, 4.313, 16.356], ["Si", 1.425, 0.677, 16.7], ["Ni", 4.806, 6.035, 17.222], ["Ni", 2.046, 2.895, 17.242], ["Si", 4.227, 2.19, 17.679], ["Si", 3.305, 4.601, 18.165], ["Ni", 5.5, 3.889, 18.606], ["Ni", 2.713, 0.767, 18.623], ["Si", 0.522, 0.038, 19.128], ["Si", 1.455, 2.482, 19.514], ["Ni", 4.819, 1.752, 19.98], ["Ni", 2.032, 4.748, 20.062], ["Si", 4.234, 4.005, 20.533], ["Si", 3.309, 0.351, 20.916], ["Ni", 5.502, 5.724, 21.406], ["Ni", 2.716, 2.593, 21.439], ["Si", 0.517, 1.869, 21.912]], "upper_crystal": {"fills_the_heights_above_A": 22.12, "vectors_A": [[-5.5689, 0.0, 0.0], [0.0, -6.1081, 0.0], [0.0, 1.8314, 2.7987]], "atoms_A": [["Ni", 2.714, 5.041, 15.845], ["Ni", 5.498, 3.884, 18.601], ["Ni", 4.818, 1.745, 20.0], ["Ni", 2.033, 2.902, 17.244], ["Si", 6.086, 4.309, 16.324], ["Si", 3.301, 4.616, 18.122], ["Si", 1.446, 2.477, 19.521], ["Si", 4.23, 2.17, 17.723]]}}, "run_times": ["r²SCAN relaxation between two leads, in our DFT code, 3 runs (92 to 184 atoms): 12 to 21 s each on one H200.", "r²SCAN relaxation of a bicrystal and its third vector, in our DFT code, 2 runs (144 atoms): 17 to 18 s each on one H200.", "r²SCAN transmission in our DFT code, 3 runs (138 to 276 atoms): 287 to 4,676 s each on one H200.", "PBEsol transmission in our DFT code, 3 runs (138 to 276 atoms): 200 to 2,325 s each on one H200.", "transmission in our DFT code, with no result as it passed its time limit: 7,204 s on one H200.", "LAK transmission in our DFT code, in which at least one calculation stopped for want of memory (276 atoms): 961 s on 32 vCPUs (AMD EPYC).", "LAK transmission in our DFT code, 3 runs (138 to 276 atoms): 341 to 1,497 s each on one H200.", "r²SCAN relaxation of a bicrystal and its third vector, in our DFT code, 2 runs (72 atoms): 42 to 115 s each on 16 vCPUs (AMD EPYC)."]}